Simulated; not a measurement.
{"property": "capture of carriers at a defect's level", "host": "monoclinic HfO₂", "formula": "HfO2", "space_group": "P2_1/c", "defect": "Lu on a site of Hf next to Ti on a site of Hf", "symbol": "Lu_Hf–Ti_Hf", "level": "(-2/-3)", "series": ["Capture at the levels of Lu_Hf–Ti_Hf in monoclinic HfO₂", "Capture at the (-2/-3) level of Lu_Hf in monoclinic HfO₂, alone and with a neighbouring defect", "Capture at the (-2/-3) level of Ti_Hf in monoclinic HfO₂, alone and with a neighbouring defect"], "method": "Every value is calculated by DFT, and not measured, in our plane-wave PAW DFT code. Each is under its method's name: the screened hybrid HSE06; DD-r²SCAN, which is r²SCAN with a share of 1/ε∞ = 0.22 of unscreened exact exchange; the middle-range hybrid HISS; or plain r²SCAN, whose gap is too narrow. The cell has 144 sites, on r²SCAN's lattice, with one mean-value k-point and smooth cutoffs centred on 510 eV (HSE06 and HISS) and 540 eV (DD-r²SCAN and r²SCAN). Each charge's start came from a search of many sites, shapes and spins in r²SCAN and HSE06, on an earlier build. HSE06 relaxed those starts. To find two states that a downhill path joins, one charge's structure is then given the other charge and relaxed. Each method relaxed both states at those spins, and followed each along the line through the minima, with closed shells kept unpolarised. Lower electronic states were searched for at both minima's structures, and not at the other points. The points take a looser SCF tolerance than the default, which moved a test's energy by under 0.2 meV. Where the carrier leaves its orbital on the defect, the difference of the two curves is extended as a straight line. Levels have Kumagai and Oba's correction (Phys. Rev. B 89, 195205), and count from that method's own band edges. The ions beyond the cell are added, as a second vibration that a point charge displaces, to the relaxation energies, Huang–Rhys factors, light, barriers and cross-sections. Cross-sections follow Alkauskas, Yan and Van de Walle (Phys. Rev. B 90, 075202), on each method's anharmonic curves. All take HSE06's electron–phonon coupling with the bands within 26 meV of the edge, uncorrected for the cell's charge, and a point charge's Sommerfeld factor at HSE06's harmonic mean mass. That analysis is by our own code. There is no spin–orbit coupling, dispersion term, vibrational entropy or narrowing of the gap by vibrations.", "lab_check": {"result": "This kind missed most of the marks that were set before it was compared with measurements. Only its levels passed. The figures are HSE06's, mostly for Si, Ge and GaN, and no gate oxide or silicon nitride was checked.", "levels": "Passed in HSE06 and DD-r²SCAN, and missed in the other two. 55 of 57 were found, and missed by 0.13 eV on average (10% of the gap), and by up to 0.67. DD-r²SCAN's missed by 0.13, HISS's by 0.18 and r²SCAN's by 0.28. Differences within a host missed by 0.14 eV, which is 90% of their mean size, though those over 0.2 eV had the right sign in 93% of pairs. The only three in oxides (Ga₂O₃ and ZnO) were all about 0.4 eV too shallow (34 to 71% of their depth). HSE06's gaps of GaN and AlN are 8% too narrow, and the other hybrids' 5 to 16% too wide. Oxides' gaps may be further off.", "relaxation_energies": "Missed. 20 were too large by 0.17 eV on average (53% of the measured mean), as an offset and not a factor, and the other hybrids' were larger still. In GaN about 0.07 eV of that comes from how the measured ones are defined. Changes within a host were good to 28%, and those over 0.1 eV had the right sign in 96% of pairs. Ten phonon energies were 37% too low, largely as they leave out the ions beyond the cell.", "light": "Missed. All 16 energies were too low, by 0.45 eV on average (17%; DD-r²SCAN's missed by 12% and HISS's by 11%) and by up to 1.3 in ZnO, though changes over 0.2 eV within a host all had the right sign. Ten widths in GaN were within 11% on average, but their order was unreliable.", "cross_sections": "Missed badly. 30 of 44 got a value. The 16 that release under three times their relaxation energy were off by a median factor of 10, and by up to 10⁵. The other 14 were off by a median factor of about 6,000, and by up to 10¹⁰ or more, nearly all too low, as were all 7 at attractive centres.", "barriers": "Missed. The cross-sections' own had a value for only 11, which missed by 0.02 eV on average, or as much as their size. Of the 16 classical barriers on the curves, 8 were under 0.1 eV, and the rest were 0.12 to 2.3 eV. So a high barrier or a small cross-section here doesn't show that the real capture is slow."}, "known_error": "A random sample, of 69 levels of 25 defects, was repeated in HSE06 in a cell about twice as large, at one k-point. In gaps over 2 eV the levels moved by 0.3% of the gap on average, the relaxation energies by 1.5% of their mean and the barriers by 5% of theirs. In narrower gaps those were 1.3%, 7% and 27%, the last mostly in a few cases. Cross-sections typically moved under twofold, but at worst by over 10⁵ (in Ge). By the later, fuller set of those repeats, about one in nine distances between the minima, and one in seven Huang–Rhys factors, moved by 10% or more. Searching 26 crossings in all coordinates changed their barriers by about 20% of their mean, and lowered 5 by over 0.1 eV. In a small cell, VASP's HSE06 repeated 172 sums of the two relaxation energies to 0.3% of their mean in the wider gaps, and to 0.5% in the narrower. In one more it ended in another electronic state, and was 55% higher. A barrier that rests on an extended curve is rough. Searching 61 defects again, with three times the random moves, found a lower state at 7 of their 183 stable charges (4%).", "definitions": "Q is the mass-weighted distance along the straight line from the higher charge's minimum (x = 0) to the lower's (x = 1). A charge's relaxation energy is its energy at the other's structure above its own minimum. Its phonon energy is from the cell's curvature along Q about that minimum, and its Huang–Rhys factor counts the phonons in its relaxation. A barrier on the curves is the least classical energy at which the two states meet, with the carrier at its band's edge. Tunnelling or a crossing off the line can make a real activation energy far lower, and a repulsive centre's field adds to it. Marcus's is (released − λ)²/4λ, for the mean relaxation energy λ, where the two are within twofold. A capture is inverted if it releases more than the final charge's relaxation energy. Light's energies are vertical ones, between the level and that band's edge. They're given where they lie in the gap and both charges keep the carrier on the defect, and don't show that it glows. A width is at half height, for a Gaussian. It takes one vibration along the line for all those in the cell, and so is narrower than they would give wherever soft and stiff ones both take part. A cross-section is for direct capture by many phonons alone, into one final structure, and is the coefficient over √(3kT/m), with the density-of-states mass. It leaves out capture through excited or hydrogen-like states, other vibrations, Auger capture and light, so a real one can be far larger. The carrier is taken to be in its band, though many oxides trap holes by themselves. A host's atom between the sites, with an empty site beside it, has sometimes just swung aside by about 1 Å, with its bonds whole. A small v is a vacancy.", "notes_with_values_in_HSE06_unless_they_name_another_method": ["In this host HSE06 traps a hole with no defect, about 0.11 eV from its band's edge. So a defect binds one only by as much as its level is deeper than that.", "Some of these results are doubtful; see the notes after them."], "band_gap_eV": {"HSE06": 5.72, "DD-r²SCAN": 6.58, "HISS": 6.58, "r²SCAN": 4.59}, "level_above_valence_band_eV": {"HSE06": 5.53, "DD-r²SCAN": 5.88, "HISS": 6.1, "r²SCAN": 4.65}, "distance_between_the_minima_u½Å": {"HSE06": 1.42, "DD-r²SCAN": 1.44, "HISS": 1.45, "r²SCAN": 1.26}, "longest_move_of_an_atom_Å": {"HSE06": 0.12, "DD-r²SCAN": 0.12, "HISS": 0.12, "r²SCAN": 0.09}, "part_of_each_relaxation_energy_from_ions_beyond_the_cell_eV": 0.28, "states": [{"charge": -2, "net_spin_μB": 1, "structure_in_HSE06": "One Ti lies on a 7-fold site of Hf, with 7 O at 2.03 to 2.34 Å. One Lu lies on a 7-fold site of Hf, with 7 O at 2.14 to 2.34 Å. Those two atoms are 4.02 Å apart.", "relaxation_energy_eV": {"HSE06": 0.92, "DD-r²SCAN": 0.98, "HISS": 1.05, "r²SCAN": 0.73}, "phonon_energy_meV": {"HSE06": 53, "DD-r²SCAN": 54, "HISS": 57, "r²SCAN": 49}, "Huang_Rhys_factor": {"HSE06": 16.0, "DD-r²SCAN": 16.0, "HISS": 17.0, "r²SCAN": 12.0}}, {"charge": -3, "net_spin_μB": 2, "structure_in_HSE06": "One Ti lies on a 7-fold site of Hf, with 7 O at 2.13 to 2.35 Å. One Lu lies on a 7-fold site of Hf, with 7 O at 2.14 to 2.33 Å. Those two atoms are 4.02 Å apart.", "relaxation_is_a_rough_one_from_an_extended_curve_in": "r²SCAN", "relaxation_energy_eV": {"HSE06": 0.82, "DD-r²SCAN": 0.9, "HISS": 0.99, "r²SCAN": 0.59}, "phonon_energy_meV": {"HSE06": 48, "DD-r²SCAN": 50, "HISS": 52, "r²SCAN": 42}, "Huang_Rhys_factor": {"HSE06": 14.0, "DD-r²SCAN": 16.0, "HISS": 17.0, "r²SCAN": 11.0}}], "electron_capture": {"reaction": "Lu_Hf–Ti_Hf(-2) + e⁻ → Lu_Hf–Ti_Hf(-3)", "centre": "repulsive", "energy_released_eV": {"HSE06": 0.19, "DD-r²SCAN": 0.7, "HISS": 0.48, "r²SCAN": -0.06}, "barrier_on_the_curves_eV": {"DD-r²SCAN": 0.01, "HISS": 0.07}, "Marcus's_barrier_eV": {"HSE06": 0.13, "DD-r²SCAN": 0.02, "HISS": 0.07, "r²SCAN": 0.2}, "absorbed_light_that_frees_the_carrier_eV": {"HSE06": 1.12, "DD-r²SCAN": 1.67, "HISS": 1.53, "r²SCAN": 0.67}, "doubts_on_the_cross_section": "With the coupling at Lu_Hf–Ti_Hf(-2) instead, HSE06 gives 3.5e-19 cm².", "direct_multiphonon_cross_section_at_300_K_cm²": {"HSE06": 3e-20, "DD-r²SCAN": 2.3e-18, "HISS": 3.1e-19, "r²SCAN": 1.3e-21}, "its_range_among_the_hybrids_in_decades": 1.9, "in_HSE06": {"coupling_eV_per_u½Å": 0.063, "coupling_taken_at": "Lu_Hf–Ti_Hf(-3)", "Sommerfeld_factor_at_300_K": 0.00016, "coefficient_at_300_K_cm³_per_s": 2.8e-13, "cross_section_cm²": {"150 K": 6.5e-22, "450 K": 2.5e-19}, "its_activation_energy_near_300_K_eV": 0.14}}, "hole_capture": {"reaction": "Lu_Hf–Ti_Hf(-3) + h⁺ → Lu_Hf–Ti_Hf(-2)", "centre": "attractive", "energy_released_eV": {"HSE06": 5.53, "DD-r²SCAN": 5.88, "HISS": 6.1, "r²SCAN": 4.65}, "barrier_rests_on_an_extended_curve_in": "HSE06, DD-r²SCAN, HISS and r²SCAN", "barrier_on_the_curves_eV": {"HSE06": "over 2.5", "DD-r²SCAN": "over 2.5", "HISS": "over 2.5", "r²SCAN": "over 2.5"}, "Marcus's_barrier_eV": {"HSE06": "over 2.5", "DD-r²SCAN": "over 2.5", "HISS": "over 2.5", "r²SCAN": "over 2.5"}, "emitted_light_eV": {"HSE06": 4.6, "DD-r²SCAN": 4.91, "HISS": 5.05, "r²SCAN": 3.92}, "its_width_at_0_K_eV": {"HSE06": 0.56, "DD-r²SCAN": 0.58, "HISS": 0.6, "r²SCAN": 0.52}, "doubts_on_the_cross_section": "In HSE06 the capture releases over three times its relaxation energy, where one vibration gives far too little, and other routes usually take over. An attractive centre often captures much faster through its hydrogen-like states.", "direct_multiphonon_cross_section_at_300_K_cm²": {"HSE06": "under 1e-24", "DD-r²SCAN": "under 1e-24", "HISS": "under 1e-24", "r²SCAN": "under 1e-24"}, "in_HSE06": {"coupling_eV_per_u½Å": 0.011, "coupling_taken_at": "Lu_Hf–Ti_Hf(-2)", "Sommerfeld_factor_at_300_K": 45.0}}, "agreement_between_methods": {"the_level_lies": {"in the gap's upper half": "HSE06, DD-r²SCAN and HISS", "outside the gap": "r²SCAN"}, "the_lower_barrier_on_the_curves_is": {"the electron's": "HSE06, DD-r²SCAN, HISS and r²SCAN"}, "the_electron's_capture_is": {"not inverted": "HSE06, DD-r²SCAN, HISS and r²SCAN"}, "the_hole's_capture_is": {"inverted": "HSE06, DD-r²SCAN, HISS and r²SCAN"}, "range_of_λ_among_the_hybrids_as_percent_of_its_mean": 16}, "atoms_in_HSE06": {"orbital_that_takes_the_carrier": "By Löwdin's projections at x = 0.5 and one k-point, which can make like atoms differ, it has 82% on Ti1 (mostly d), and 1% on the half of the atoms that is furthest from the defect.", "bonds_and_near_distances_that_change_most_Å_from_-2_to_-3": ["O3–Ti1 2.060 → 2.174", "O1–Ti1 2.032 → 2.132", "O2–Ti1 2.047 → 2.145", "O4–Ti1 2.122 → 2.207", "O7–Ti1 2.182 → 2.248", "O4–Lu1 2.305 → 2.243"], "columns": "atom | place at x = 0, in Å from the defect's middle | move to x = 1, in Å | moments at x = 0 and 1, in μB | Bader charges likewise", "nearest_atoms": ["Ti1 | -0.21 -1.50 1.32 | -0.07 -0.01 -0.01 | 0.87 1.58 | 2.10 1.67", "Lu1 | 0.21 1.50 -1.32 | 0.00 0.00 0.00 | 0.00 0.01 | 2.23 2.23", "O1 | 0.95 -2.97 0.54 | 0.03 -0.07 -0.01 | 0.02 0.04 | -1.35 -1.36", "O2 | 1.51 -0.40 1.57 | 0.03 0.02 0.01 | 0.02 0.02 | -1.34 -1.35", "O3 | 0.50 -2.12 3.16 | 0.03 -0.05 0.07 | 0.00 0.02 | -1.35 -1.36", "O4 | -0.92 -0.10 -0.10 | -0.05 0.07 -0.07 | 0.01 0.03 | -1.40 -1.41", "O5 | 2.04 0.44 -1.03 | 0.01 0.01 -0.01 | 0.00 0.00 | -1.36 -1.37", "O6 | 1.41 3.12 -2.08 | 0.00 0.01 0.00 | 0.00 0.00 | -1.37 -1.37", "O7 | -1.82 -2.61 2.29 | -0.09 -0.04 0.06 | 0.01 0.03 | -1.41 -1.42", "O8 | -0.48 0.00 -2.81 | 0.01 0.00 -0.02 | 0.00 0.00 | -1.41 -1.42", "O9 | 0.99 2.22 0.64 | 0.00 0.01 -0.01 | 0.00 0.00 | -1.36 -1.37", "O10 | -1.31 0.08 2.50 | -0.04 0.05 0.01 | 0.01 0.02 | -1.40 -1.40", "O11 | -1.42 2.70 -0.30 | 0.00 0.01 0.00 | 0.00 0.00 | -1.42 -1.42", "O12 | -1.39 -2.58 -0.38 | -0.05 -0.03 -0.03 | 0.00 0.02 | -1.40 -1.41"]}, "curves_in_HSE06": {"columns": "x | Q in u½Å | the cell's energy in eV above its own minimum, of Lu_Hf–Ti_Hf(-2) | of Lu_Hf–Ti_Hf(-3). Brackets mark a point that the curve leaves out, as one charge's electrons are changing their state there or before it, and a dash one that wasn't obtained.", "points": ["-1.89 | -2.69 | 2.589 | –", "-1.40 | -1.99 | 1.407 | –", "-0.93 | -1.32 | 0.609 | –", "-0.46 | -0.66 | 0.146 | (0.820)", "0.00 | 0.00 | 0.000 | 0.532", "0.25 | 0.36 | 0.041 | 0.308", "0.50 | 0.71 | 0.163 | 0.139", "0.75 | 1.07 | 0.363 | 0.035", "1.00 | 1.42 | 0.637 | 0.000", "1.50 | 2.13 | 1.401 | 0.141", "2.04 | 2.89 | (2.503) | 0.597", "2.59 | 3.68 | – | 1.394", "3.18 | 4.52 | – | 2.592"]}, "host_crystal": {"primitive_cell_Å": ["5.1136 0.0000 -0.0068", "0.0000 5.1816 0.0000", "-0.8647 0.0000 5.2237"], "supercell_matrix": [[-1, 2, -1], [1, 2, 1], [2, -1, -1]], "nearest_image_Å": 12.4, "means_over_directions_in_r²SCAN": {"optical_permittivity": 4.55, "static_permittivity": 17.6, "mean_longitudinal_optical_phonon_meV": 83}, "masses_of_one_band_and_valley_in_HSE06": {"electron": {"density_of_states": 1.6, "harmonic_mean": 1.3}, "hole": {"density_of_states": 3.1, "harmonic_mean": 2.7}}}, "notes_on_the_results": {"notes_with_values_in_HSE06_unless_they_name_another_method": ["This Lu_Hf–Ti_Hf(-2) lies 0.02 eV above the lowest that was found at that charge. The level between the two charges' lowest states is at 5.55 eV from the valence band's edge.", "In the search for starts this pair at -2 and -3 lay above its separated parts at every Fermi level, so there it isn't bound, and would last only while they can't move.", "In r²SCAN the level lies outside the gap, so one of the two charges would give up its carrier to a band."]}, "run_times": ["HSE06 relaxation and search for lower electronic states in our DFT code, 3 runs (144 atoms): 46 to 66 s each on one H100.", "HSE06 in our DFT code: both charges' relaxations, the points of both curves, and the searches for lower electronic states (144 atoms): 404 s on one H100.", "HSE06 relaxation of the perfect supercell, and band edges in the primitive cell, in our DFT code (144 atoms): 19 s on one H200.", "HSE06 electron–phonon couplings with the band edges in our DFT code (144 atoms): 260 s on one H100.", "DD-r²SCAN in our DFT code: both charges' relaxations, the points of both curves, and the searches for lower electronic states (144 atoms): 517 s on one H100.", "DD-r²SCAN relaxation of the perfect supercell, and band edges in the primitive cell, in our DFT code (144 atoms): 17 s on one H200.", "HISS in our DFT code: both charges' relaxations, the points of both curves, and the searches for lower electronic states (144 atoms): 479 s on one H100.", "HISS relaxation of the perfect supercell, and band edges in the primitive cell, in our DFT code (144 atoms): 49 s on one H200.", "r²SCAN in our DFT code: both charges' relaxations, the points of both curves, and the searches for lower electronic states (144 atoms): 1,934 s on 32 vCPUs (AMD EPYC 9755).", "r²SCAN relaxation of the perfect supercell, and band edges in the primitive cell, in our DFT code (144 atoms): 20 s on 32 vCPUs (AMD EPYC)."]}